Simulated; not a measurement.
{"formula": "Mg3SbN", "space_group": "Pm-3m", "property": "surface energy and band edges", "of": {"face": "(1 0 0)", "terminations": ["MgSb, with Mg2N at 2.17 Å beneath it as cut", "Mg2N, with MgSb at 2.17 Å beneath it as cut"]}, "method": {"name": "r²SCAN on a slab", "program": "dft"}, "notes": ["The cut breaks 21.2 Mg–Sb (3.07 Å) and 5.3 Mg–N (2.17 Å) bonds per nm², for the two new faces together.", "The slab's two sides differ, so its energy and stress are their means, and any pair of numbers is in the order of the terminations.", "The slab is bare and stoichiometric. A learned potential (PET-OMat) chose its cut.", "The values leave out spin–orbit coupling.", "The remaining notes are on the crystal's structure and ground state.", "The gap in r²SCAN is typically 20 to 30% too narrow, by our tests.", "With spin–orbit coupling a gap in r²SCAN is usually too narrow, so it needn't be nearer the real one than the gap without."], "caution": "Some of these results are doubtful; see the notes after them.", "structure": {"cell": {"a": 4.344}, "sites": [["Mg", "3c", 0, 0.5, 0.5], ["Sb", "1a", 0, 0, 0], ["N", "1b", 0.5, 0.5, 0.5]], "relaxed_in": "r²SCAN", "starting_structure": "a calculated one from the Materials Project", "slab": {"atoms": 30, "thickness_A": 26.1, "surface_cell": {"a": 4.34, "b": 4.34, "gamma": 90.0}}}, "values": {"mean_surface_energy_J_per_m2": null, "ionisation_energy_eV": null, "electron_affinity_eV": null}, "ground_state": {"method": "r²SCAN", "program": "dft", "energy_above_hull_meV_per_atom": 0, "magnetic_order": "none"}, "notes_on_the_results": {"notes": ["As cut, the slab has an electric field inside, from a polar cut or from charge that passes between its sides, and it wasn't relaxed. Another termination of this face needn't have one. Such a field tilts a slab's levels, and makes its energy depend on its thickness. So its figures are unreliable, and none is given as a value."], "on_the_method": {"known_error": "None applies, since it gives no value."}}, "run_times": {"this_property": ["The learned potential PET-OMat, first guess at the structure, which DFT may not use (5 atoms): 9 s on 4 vCPUs (AMD EPYC).", "The learned potential PET-OMat, screening and relaxations of candidate slabs, 3 runs (at most 128 atoms): from 34 s (1 face) to 77 s (7 faces) on 16 vCPUs (Intel Xeon), summing to 2.6 min.", "r²SCAN single point, 5 runs: from 4 s (5 atoms, 150 k-points) to 47 s (40 atoms, 8 k-points, cell with vacuum) on 4 vCPUs (Intel Xeon), summing to 2.2 min.", "r²SCAN single point, 6 runs (cell with vacuum): from 26 s (70 atoms, 12 k-points) to 84 s (60 atoms, 28 k-points) on 16 vCPUs, summing to 4.4 min.", "r²SCAN single point, 4 runs: from 8 s (10 atoms, 96 k-points) to 46 s (50 atoms, 12 k-points, cell with vacuum) on 4 vCPUs (Intel Xeon), summing to 75 s.", "r²SCAN single point (60 atoms, 9 k-points, cell with vacuum): 22 s on 16 vCPUs (AMD EPYC).", "r²SCAN relaxation in a fixed cell, 2 runs (cell with vacuum, 6 steps): 1.8 min (60 atoms, 4 k-points) and 1.9 min (50 atoms, 6 k-points) on 4 vCPUs (Intel Xeon).", "r²SCAN relaxation in a fixed cell, 4 runs (cell with vacuum): from 30 s (40 atoms, 8 k-points, 5 steps) to 73 s (90 atoms, 4 k-points, 6 steps) on 16 vCPUs (Intel Xeon), summing to 3.4 min.", "r²SCAN single point with band energies, 3 runs (cell with vacuum): from 78 s (70 atoms, 12 k-points, bands at 16 k-points) to 4.3 min (90 atoms, 9 k-points, bands at 14 k-points) on 16 vCPUs (Intel Xeon), summing to 9.8 min.", "r²SCAN single point with band energies, 2 runs (5 atoms, bands at 1 k-point): 5 s (256 k-points) and 6 s (5×5×5 k-mesh) on 4 vCPUs (Intel Xeon).", "HSE06 single point with band energies (5 atoms, 256 k-points, bands at 3 k-points): 14 s on 16 vCPUs (AMD EPYC).", "HSE06 single point, 3 runs (cell with vacuum): from 1.7 min (50 atoms, 4 k-points) to 2.6 min (60 atoms, 4 k-points) on 16 vCPUs (Intel Xeon), summing to 6.6 min.", "Together these used 7.8 vCPU-hours.", "These runs were for 4 cuts of its faces together."]}}